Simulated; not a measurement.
{"material": "amorphous Si₈₇Ca₁₃ oxynitride with 14% N", "family": "silicate glasses and oxynitrides", "design": {"base": "Si", "second": "Ca", "second_percent": 13, "third": null, "third_percent": 0, "fourth": null, "fourth_percent": 0, "nitrogen": 14}, "nominal_atomic_percent": {"Ca": 4.73, "N": 8.9, "O": 54.7, "Si": 31.66}, "method": "One cell of this glass, which learned potentials quenched from the melt and DFT then relaxed. One cell's values scatter about the glass's. Springs kept the hot anions from pairing. So fast a quench leaves more disorder than a real glass has, and the composition may really crystallise or unmix. VASP then calculated the cells in r²SCAN+rVV10 at one k-point, without spin. A cell counts as relaxed if no force is over 0.15 eV/Å. A learned potential proposes how the ions follow a strain or a field, and directions in which it slides are pinned. That can leave one cell's modulus a fifth too high. The moduli are Voigt's averages, an upper bound. Neighbours are counted within 1.32 times the cation's usual distance to its three nearest anions, and their means are over the cations. The mean bond length averages each kind of bond's median. The formation energy is from the elements' crystals and molecules, whose runs had their own cutoff and k-meshes, with no correction. The electrons' responses are plain r²SCAN's. The spectrum is of independent electrons on a finer mesh, with the empty bands raised by HSE06's shift. Tauc's line is fitted where α is 30,000 to 200,000 per cm, and no gap is given where it ends well below the cells' lowest transitions. The index is at 633 nm, from ε∞ in a finite field, with that spectrum's dispersion.", "check_against_measurements": {"summary": "Against measurements on dense films and bulk glasses of oxides and oxynitrides, this method's mean error, and its root-mean-square error in a change, were: density 1% low and 5% (45 cases); Young's modulus 18% low and 21% (29 cases); index 1% high and 3% (34 cases); dielectric constant κ 3% low and 37% (76 cases); Tauc gap 13% low and 23% (31 cases, and 1 with no value). Over amorphous materials of all sorts, they were 1% high and 2% for 50 bond lengths, and 1% high and 13% for 53 coordination numbers. No formation energy or thermal conductivity was compared.", "properties": {"density": {"bar": "met", "least_change_taken_as_resolved": "12%"}, "Young's modulus": {"bar": "missed, with an error in a change of 21% (23% among films), against a bar of 11% and 64% for predicting no change", "least_change_taken_as_resolved": "26%"}, "refractive index": {"bar": "missed, with an error in a change of 4.1% among films, against a bar of 3.5% and 19% for predicting no change", "least_change_taken_as_resolved": "7%"}, "dielectric constant κ": {"bar": "missed, with an error in a change of 37% (45% among films), against a bar of 15% and 90% for predicting no change", "least_change_taken_as_resolved": "45%"}, "Tauc gap": {"bar": "missed, with an error in a change of 23%, against a bar of 9% and 39% for predicting no change", "least_change_taken_as_resolved": "26%"}, "mean bond length": {"bar": "missed, with an error in a change of 2.7% among films, against a bar of 2% and 22% for predicting no change", "least_change_taken_as_resolved": "4%"}, "mean coordination number": {"bar": "missed, with an error in a change of 13% (15% among films), against a bar of 10% and 69% for predicting no change", "least_change_taken_as_resolved": "17%"}}}, "atoms_in_the_cell": {"Ca": 4, "N": 10, "O": 55, "Si": 33}, "density_g_per_cm3": 2.386, "youngs_modulus_gpa": 76.237, "mean_coordination": 4.189, "mean_bond_length_angstrom": 1.766, "formation_energy_ev_per_atom": -2.674, "bulk_modulus_gpa": 47.159, "shear_modulus_gpa": 30.976, "failures": [], "structure_from_the_learned_potential": {"cubic_cell_side_angstrom": 11.411, "positions_angstrom": {"Ca": [[1.522, 10.75, 3.586], [6.139, 2.981, 7.888], [3.015, 8.449, 5.788], [5.919, 6.754, 3.348]], "N": [[3.22, 3.265, 3.909], [9.755, 10.255, 9.17], [7.468, 7.125, 0.574], [9.995, 10.037, 3.584], [5.618, 1.907, 9.858], [8.336, 3.58, 7.27], [5.602, 8.738, 0.725], [10.227, 9.997, 6.68], [9.575, 7.933, 4.73], [11.019, 1.181, 3.182]], "O": [[5.47, 11.315, 0.161], [6.128, 10.837, 4.931], [0.506, 3.351, 4.847], [7.701, 0.16, 10.182], [0.953, 0.442, 0.795], [3.156, 10.531, 1.034], [7.444, 9.011, 9.639], [7.373, 1.519, 6.008], [3.267, 5.331, 2.192], [1.41, 5.528, 3.943], [8.083, 0.7, 3.579], [5.188, 10.496, 2.618], [5.01, 8.427, 4.411], [4.739, 6.111, 7.287], [1.33, 4.085, 9.417], [5.139, 6.029, 0.82], [9.841, 7.264, 10.78], [2.244, 11.261, 7.493], [7.804, 6.045, 4.085], [10.828, 4.307, 2.712], [3.706, 3.285, 8.975], [3.415, 10.389, 4.573], [8.423, 9.701, 0.44], [9.714, 7.526, 1.97], [3.029, 1.482, 10.953], [5.618, 1.882, 4.192], [2.308, 10.581, 10.032], [9.686, 0.323, 1.382], [0.777, 9.124, 4.992], [6.958, 5.541, 8.441], [9.593, 5.36, 8.928], [1.636, 2.35, 7.497], [9.253, 1.069, 7.711], [10.773, 2.656, 0.722], [9.89, 1.943, 5.431], [3.771, 5.797, 4.839], [9.361, 5.078, 0.757], [3.644, 1.501, 5.966], [4.198, 3.642, 0.185], [7.621, 8.811, 2.737], [5.556, 10.66, 8.982], [0.534, 4.923, 0.397], [3.363, 8.955, 7.917], [5.393, 6.996, 9.84], [7.592, 10.386, 7.383], [2.801, 5.747, 10.981], [1.065, 0.898, 5.377], [4.912, 3.735, 6.036], [0.874, 9.25, 8.462], [2.617, 4.716, 7.06], [10.318, 5.399, 5.016], [6.139, 8.184, 7.636], [8.56, 6.28, 6.642], [0.585, 6.48, 9.663], [10.256, 7.723, 8.201]], "Si": [[4.308, 2.569, 4.896], [7.305, 8.753, 1.13], [0.032, 4.715, 4.139], [2.322, 9.978, 8.497], [9.53, 0.17, 3.029], [9.198, 8.52, 3.187], [8.467, 10.134, 10.274], [6.814, 0.854, 4.631], [2.296, 3.615, 8.225], [2.344, 0.076, 11.349], [9.105, 6.685, 0.686], [10.411, 6.667, 9.389], [10.74, 9.253, 8.171], [4.177, 2.518, 10.393], [10.587, 9.284, 5.143], [2.883, 4.841, 3.697], [8.995, 6.364, 5.089], [6.587, 9.56, 8.354], [9.111, 10.892, 7.654], [4.933, 10.013, 4.164], [4.787, 10.225, 1.099], [2.189, 1.133, 6.576], [4.01, 5.078, 6.302], [6.075, 0.353, 10.131], [11.325, 1.884, 4.715], [8.784, 2.166, 6.604], [5.864, 7.187, 11.364], [1.329, 5.315, 10.468], [11.052, 1.228, 1.419], [5.849, 6.734, 8.298], [10.697, 4.228, 1.131], [3.803, 5.116, 0.685], [8.446, 5.132, 7.77]]}}, "structure_relaxed_by_dft": {"cubic_cell_side_angstrom": 11.362, "positions_angstrom": {"Ca": [[1.473, 10.612, 3.528], [6.103, 2.95, 7.811], [2.977, 8.402, 5.79], [5.889, 6.728, 3.36]], "N": [[3.201, 3.276, 3.879], [9.756, 10.216, 9.15], [7.427, 7.098, 0.589], [9.978, 9.987, 3.566], [5.643, 1.933, 9.82], [8.295, 3.578, 7.212], [5.577, 8.724, 0.736], [10.222, 10.002, 6.659], [9.518, 7.906, 4.742], [10.98, 1.178, 3.157]], "O": [[5.469, 11.306, 0.181], [6.064, 10.803, 4.957], [0.5, 3.332, 4.848], [7.699, 0.161, 10.147], [0.952, 0.449, 0.755], [3.145, 10.495, 1.024], [7.44, 8.969, 9.603], [7.347, 1.505, 5.983], [3.128, 5.325, 2.138], [1.381, 5.541, 3.985], [8.04, 0.667, 3.555], [5.175, 10.476, 2.631], [4.961, 8.394, 4.407], [4.653, 6.104, 7.259], [1.321, 4.038, 9.361], [5.076, 6.036, 0.86], [9.815, 7.255, 10.738], [2.315, 11.122, 7.4], [7.77, 6.02, 4.063], [10.797, 4.319, 2.708], [3.716, 3.279, 8.903], [3.359, 10.353, 4.553], [8.41, 9.653, 0.462], [9.676, 7.484, 1.975], [3.036, 1.486, 10.874], [5.614, 1.894, 4.142], [2.301, 10.531, 9.973], [9.649, 0.319, 1.361], [0.782, 9.04, 4.992], [6.859, 5.48, 8.407], [9.498, 5.351, 8.914], [1.654, 2.252, 7.486], [9.191, 1.088, 7.73], [10.729, 2.659, 0.714], [9.869, 1.857, 5.43], [3.754, 5.8, 4.791], [9.309, 5.052, 0.742], [3.679, 1.5, 5.939], [4.18, 3.655, 0.168], [7.581, 8.776, 2.759], [5.545, 10.621, 8.958], [0.53, 4.929, 0.376], [3.417, 8.842, 7.939], [5.341, 6.966, 9.816], [7.584, 10.337, 7.355], [2.787, 5.753, 10.879], [1.102, 0.862, 5.325], [4.908, 3.744, 5.977], [0.915, 9.157, 8.393], [2.574, 4.649, 6.981], [10.248, 5.365, 5.052], [6.127, 8.138, 7.602], [8.458, 6.283, 6.642], [0.572, 6.444, 9.558], [10.192, 7.706, 8.136]], "Si": [[4.301, 2.573, 4.847], [7.272, 8.726, 1.15], [0.014, 4.706, 4.158], [2.364, 9.885, 8.465], [9.495, 0.162, 3.009], [9.161, 8.475, 3.193], [8.464, 10.09, 10.249], [6.778, 0.847, 4.609], [2.285, 3.56, 8.168], [2.348, 0.086, 11.281], [9.061, 6.66, 0.681], [10.344, 6.655, 9.33], [10.728, 9.224, 8.133], [4.189, 2.528, 10.333], [10.546, 9.239, 5.143], [2.84, 4.85, 3.668], [8.931, 6.344, 5.099], [6.57, 9.516, 8.321], [9.094, 10.86, 7.645], [4.884, 9.981, 4.166], [4.776, 10.212, 1.109], [2.229, 1.07, 6.524], [3.969, 5.062, 6.25], [6.078, 0.374, 10.097], [11.3, 1.853, 4.699], [8.756, 2.154, 6.583], [5.823, 7.169, 11.337], [1.316, 5.296, 10.383], [11.012, 1.23, 1.398], [5.775, 6.705, 8.267], [10.654, 4.228, 1.126], [3.75, 5.12, 0.666], [8.363, 5.116, 7.749]]}}, "run_times": ["melt and quench on the learned potential PET-MAD-S 1.6 (with VASP's single points, to correct its pressure), 6 runs (96 to 104 atoms): 3,801 to 4,262 s each on 4 vCPUs (Intel Xeon).", "r²SCAN+rVV10 relaxation in VASP, 6 runs (96 to 104 atoms): 430 to 1,670 s each on 16 vCPUs (AMD EPYC, Intel Xeon).", "r²SCAN response to a field in VASP, 4 runs (96 to 104 atoms): 866 to 1,873 s each on 16 vCPUs (AMD EPYC, Intel Xeon).", "r²SCAN+rVV10 force constants in VASP, 4 runs (96 to 104 atoms): 708 to 767 s each on 16 vCPUs (AMD EPYC).", "r²SCAN+rVV10 elastic constants in VASP, with no result: 693 s on 16 vCPUs (Intel Xeon).", "HSE06 levels in VASP, 4 runs (96 to 104 atoms): 164 to 200 s each on 16 vCPUs (AMD EPYC, Intel Xeon).", "r²SCAN optical spectrum in VASP, 4 runs (96 to 104 atoms): 373 to 726 s each on 16 vCPUs (AMD EPYC, Intel Xeon).", "r²SCAN response to a field in VASP (again, by damped steps, as the Born charges had missed their sum rule), 2 runs (96 to 102 atoms): 1,322 to 2,069 s each on 16 vCPUs (AMD EPYC, Intel Xeon).", "r²SCAN+rVV10 elastic constants in VASP, 5 runs (96 to 104 atoms): 736 to 1,494 s each on 16 vCPUs (AMD EPYC, Intel Xeon)."]}